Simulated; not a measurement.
{"formula": "LaAg2IrO6", "space_group": "P2_1/c", "property": "band gap", "method": {"name": "HSE06, without phonons or spin–orbit coupling", "program": "dft", "known_error": "In our one test on a magnet of a 4d or 5d metal HSE06's gap was about 2 eV wider than the measured one, and in 44 magnetic insulators of 3d metals it missed by 0.7 eV on average."}, "notes": ["Whether the gap is direct is judged in the zone of the magnetic cell, which is twice as large as the crystal's primitive cell and folds its bands.", "HSE06 with spin–orbit coupling isn't set up here for magnets.", "Spin–orbit coupling, which is left out, may change this gap.", "An atomic sphere holds only a third to three quarters of a 4d or 5d ion's spin.", "The remaining notes are on the crystal's structure and ground state.", "Without a U, r²SCAN can turn an insulating oxide or halide with moments into a metal.", "The magnetic orders were compared without spin–orbit coupling, which is strong on Ir, and can change which is lowest.", "r²SCAN can give a metal moments that are too large, or that the real one lacks, and can choose the wrong order."], "caution": "Some of these results are doubtful; see the notes after them.", "values": {"band_gap_eV": 0.26, "gap_type": "direct", "least_direct_gap_eV": 0.26, "band_gap_with_spin_orbit_eV": null, "sizes_of_the_largest_moments_within_atomic_spheres_μB": {"Ir": 0.89, "O": 0.15}}, "structure": {"cell": {"a": 5.739, "b": 5.719, "c": 9.986, "beta": 124.67}, "sites": [["Ag", "4e", 0.2374, 0.0216, 0.7443], ["La", "2a", 0, 0, 0], ["Ir", "2d", 0.5, 0, 0.5], ["O", "4e", 0.1891, 0.071, 0.2809], ["O", "4e", 0.2449, 0.6474, 0.0377], ["O", "4e", 0.4263, 0.2123, 0.0644]], "relaxed_in": "r²SCAN", "starting_structure": "a calculated one from the Alexandria database"}, "ground_state": {"method": "r²SCAN", "program": "dft", "energy_above_hull_meV_per_atom": 89, "band_gap_eV": 0.0, "band_gap_with_spin_orbit_eV": 0.0, "magnetic_order": "antiferromagnetic"}, "notes_on_the_results": {"notes": ["HSE06 can hold up moments and open a false gap in a compound of a 4d or 5d metal that is really a metal, as many ruthenates and molybdates are."]}, "run_times": {"this_property": ["HSE06 single point with band energies, 7 runs (40 atoms, 30 k-points, spin-polarised): from 2.3 min (bands at 6 k-points) to 2.8 min (bands at 12 k-points) on 32 vCPUs (AMD EPYC), summing to 17 min.", "PBEsol+U single point, 4 runs (40 atoms, 9 k-points, spin-polarised): 20 to 27 s each on 4 vCPUs (AMD EPYC), summing to 91 s.", "PBEsol+U search for the lowest filling of the orbitals (40 atoms, 9 k-points, spin-polarised, light settings): 2.2 min on 16 vCPUs (AMD EPYC).", "Together these used 10 vCPU-hours."]}}